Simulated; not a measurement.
{"formula": "Tb2Ru2O7", "space_group": "Fd-3m", "property": "orbital make-up of the electronic states", "method": {"name": "r²SCAN, with Löwdin's projections of the states", "program": "our DFT code", "known_error": "In our tests on 61 crystals, our DFT code and VASP agreed within 0.05 eV on a centre and 1 point on a share nine times in ten, but another choice of orbitals often changes a share by 10 to 60% of itself, and typically moves a centre by 0.1 eV, or by 0.3 for an early metal's d and 0.7 for a metal's p."}, "notes": ["Our DFT code projects the states on free atoms' orbitals, made orthogonal by Löwdin's method, and our own script averages over energy, so counts and shares are approximate.", "A shell's centre is the mean energy of the middle 80% of its filled states, over all its element's atoms, and its marks are the means around their 10% and 90% points. Its count includes its share of the bonds, so a formally empty shell has one too.", "What a shell has below the lowest energy that is counted, as in the 2s bands of N, O and F, is left out, so its count can be short.", "Energies are from the valence-band top, and states are counted down to −12 eV. A shell may have gaps between its marks, so its centre is a mean and needn't be a level. Weight in a distant band can pull a mark far out, and the centre too.", "The shares of the highest filled and the lowest empty state are means over any states that are degenerate with them. Those within 0.3 eV can differ, since a flatter band nearby can outweigh that state.", "The rest of the states lies in shells that aren't named, such as most elements' outer s, or in no orbital, as between the atoms. Most metals' empty p shells aren't projected on, so their neighbours' counts and shares take in part of that weight.", "The d shell of Tb is wide enough to take in part of the neighbours' states, so its weight in the filled states can be too high.", "The remaining notes are on the crystal's structure and ground state.", "Tb is calculated as trivalent, with its 4f electrons held in the core, so their moment and levels are left out. Its PAW file is pslibrary's, regenerated with an added f projector that was set by agreement with VASP.", "Tb's filled 4f level can really lie above the anions' bands, and narrow the gap greatly.", "r²SCAN can choose the wrong magnetic order, or give one to a crystal that really has none."], "caution": "The crystal's structure or ground state is in some doubt; see the notes after the results.", "structure": {"origin_choice": 2, "cell": {"a": 10.173}, "sites": [["Tb", "16c", 0, 0, 0], ["Ru", "16d", 0.5, 0.5, 0.5], ["O", "8a", 0.125, 0.125, 0.125], ["O", "48f", 0.4143, 0.125, 0.125]], "relaxed_in": "r²SCAN", "starting_structure": "a calculated one from the Materials Project"}, "values": {"filled_shells": {"Tb 5d": {"electrons_per_atom": 1.2, "centre_eV": -4.71, "lower_mark_eV": -6.6, "upper_mark_eV": -2.5}, "Ru 4d": {"electrons_per_atom": 5.9, "centre_eV": -3.59, "lower_mark_eV": -7.0, "upper_mark_eV": -0.5}, "O 2p": {"electrons_per_atom": 4.9, "centre_eV": -4.28, "lower_mark_eV": -6.7, "upper_mark_eV": -2.2}}, "shares_within_0.3_eV_of_the_valence_band_top_percent": {"Ru 4d": 75, "O 2p": 21, "Tb 5d": 1, "the rest": 3}, "shares_within_0.3_eV_of_the_conduction_band_bottom_percent": {"Ru 4d": 78, "O 2p": 18, "Tb 5d": 2, "the rest": 3}, "shares_of_the_highest_filled_state_percent": {"Ru 4d": 75, "O 2p": 21, "Tb 5d": 1, "the rest": 2}, "shares_of_the_lowest_empty_state_percent": {"Ru 4d": 81, "O 2p": 15, "Tb 5d": 1, "the rest": 3}}, "ground_state": {"method": "r²SCAN", "program": "our DFT code", "energy_above_hull_meV_per_atom": 0, "magnetic_order_without_4f_moments": "antiferromagnetic", "kind_of_order_is_decided_in_this_method": false}, "notes_on_the_results": {"notes": ["The remaining notes are on the crystal's structure and ground state.", "The magnetic order is undecided, since the states that were compared may fill their orbitals differently.", "In its magnetic order, a distortion shifts atoms by up to 0.02 Å, which is averaged out in the structure that is given.", "Without a U, the gap in r²SCAN of a compound with moments on an open d shell can be several times too narrow.", "The ground state leaves out spin–orbit coupling, which is strong on Ru, and can change or remove the moments, and with them the order and any gap."]}, "run_times": {"this_property": ["Our DFT code, r²SCAN single point with density of states (44 atoms, 48 k-points, 384-point k-mesh for the density of states, spin-polarised): 5.8 min on 16 vCPUs (AMD EPYC)."]}}